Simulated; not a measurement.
{"formula": "La3Ag2Zn2", "space_group": "Immm", "property": "orbital make-up of the electronic states", "method": {"name": "r²SCAN, with Löwdin's projections of the states", "program": "our DFT code", "known_error": "In our tests on 61 crystals, our DFT code and VASP agreed within 0.05 eV on a centre and 1 point on a share nine times in ten, but another choice of orbitals often changes a share by 10 to 60% of itself, and typically moves a centre by 0.1 eV, or by 0.3 for an early metal's d and 0.7 for a metal's p."}, "notes": ["Our DFT code projects the states on free atoms' orbitals, made orthogonal by Löwdin's method, and our own script averages over energy, so counts and shares are approximate.", "A shell's centre is the mean energy of the middle 80% of its filled states, over all its element's atoms, and its marks are the means around their 10% and 90% points. Its count includes its share of the bonds, so a formally empty shell has one too.", "In our tests against measurement (in arXiv:1505.05245 and arXiv:2007.11150), r²SCAN put the d states of Zn and Cd 1.6 to 3.2 eV too high.", "Energies are from the Fermi level, and states are counted down to −12 eV, or −17 for La 5d and Zn 3d. A shell may have gaps between its marks, so its centre is a mean and needn't be a level. Weight in a distant band can pull a mark far out, and the centre too.", "Densities of states are of both spins, and are converged to about 5%, except beside narrow peaks and in dips. Those at the Fermi level are averaged over about 0.1 eV, so beside a steep edge they take in its tail.", "The rest of the states lies in shells that aren't named, such as most elements' outer s, or in no orbital, as between the atoms. Most metals' empty p shells aren't projected on, so their neighbours' counts and shares take in part of that weight.", "The d shell of La is wide enough to take in part of the neighbours' states, so its weight in the filled states and at the Fermi level can be too high.", "The f shell of La is empty in the free atom, so its count is mixed in from other states, and its weight in the filled states and at the Fermi level depends much on the projection."], "values": {"filled_shells": {"La 5d": {"electrons_per_atom": 2.5, "centre_eV": -1.58, "lower_mark_eV": -4.9, "upper_mark_eV": -0.2}, "La 4f": {"electrons_per_atom": 0.1, "centre_eV": -1.37, "lower_mark_eV": -5.2, "upper_mark_eV": -0.1}, "Ag 4d": {"electrons_per_atom": 9.7, "centre_eV": -5.15, "lower_mark_eV": -5.5, "upper_mark_eV": -4.8}, "Zn 3d": {"electrons_per_atom": 9.9, "centre_eV": -7.36, "lower_mark_eV": -7.6, "upper_mark_eV": -7.1}}, "states_at_the_fermi_level_per_eV_per_atom": 0.75, "mean_states_per_eV_per_atom_in_ranges_from_the_fermi_level": {"−1.5 to 0 eV": 0.65, "−0.3 to 0 eV": 0.75, "0 to 0.3 eV": 0.91, "0 to 1.5 eV": 0.99}, "shares_at_the_fermi_level_percent": {"La 5d": 69, "La 4f": 7, "Ag 4d": 2, "the rest": 21}, "states_at_the_fermi_level_per_eV_per_atom_of_its_element": {"La 5d": 1.21, "La 4f": 0.13, "Ag 4d": 0.054, "Zn 3d": 0.01}}, "structure": {"cell": {"a": 3.75, "b": 4.751, "c": 20.348}, "sites": [["La", "2a", 0, 0, 0], ["La", "4j", 0.5, 0, 0.3134], ["Ag", "4j", 0.5, 0, 0.134], ["Zn", "4i", 0, 0, 0.4371]], "relaxed_in": "r²SCAN", "starting_structure": "a calculated one from the Alexandria database"}, "ground_state": {"method": "r²SCAN", "program": "our DFT code", "energy_above_hull_meV_per_atom": 23, "magnetic_order": "none"}, "notes_on_the_results": {"notes": ["Within 1.5 eV of the Fermi level the density of states, per eV and atom and averaged over about 0.1 eV, is highest (1.25) at +0.90 eV. Within 1.5 eV of the Fermi level it is lowest (0.24) at −1.40 eV."]}, "run_times": {"this_property": ["Our DFT code, r²SCAN single point with density of states (7 atoms, 10×10×10 k-mesh, 18×18×18 k-mesh for the density of states): 53 s on 16 vCPUs (AMD EPYC)."]}}